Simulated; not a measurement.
{"formula": "BaSe3", "space_group": "P-42_1m", "property": "surface energy and band edges", "of": {"face": "(0 0 1)", "termination": "2 Se, with Se at 1.33 Å beneath it as cut"}, "method": {"name": "r²SCAN+rVV10 on a slab, with HSE06 for the band edges that are marked so", "program": "dft", "known_error": "In our tests on ten faces, ionisation energies were on average 0.4 eV off in HSE06 and 0.8 in r²SCAN, and up to 1.1 and 1.7 too low (MgO), and seven faces' affinities 0.3 and 0.4 eV off on average, and up to 0.9 and 1.2; the surface energy is untested."}, "notes": ["The band edges are the crystal's own, and leave out the face's states in the gap.", "The cut parts a slightly buckled plane of atoms, and a face that ends in the whole plane can have very different values.", "The cut breaks 15.0 Ba–Se (3.43 Å) bonds per nm², for the two new faces together.", "The slab is bare and stoichiometric. A learned potential (PET-OMat) chose its cut and starting positions, from which r²SCAN+rVV10 relaxed it, with its middle held. A reconstruction may have been missed.", "The remaining notes are on the crystal's structure and ground state.", "The gap in r²SCAN+rVV10 is typically 20 to 30% too narrow, by our tests."], "caution": "The crystal's structure or ground state is in some doubt; see the notes after the results.", "structure": {"cell": {"a": 7.297, "c": 4.233}, "sites": [["Ba", "2a", 0, 0, 0], ["Se", "2c", 0, 0.5, 0.1713], ["Se", "4e", 0.1917, 0.6917, 0.4848]], "relaxed_in": "r²SCAN+rVV10", "starting_structure": "a measured one from the Crystallography Open Database", "slab": {"atoms": 40, "thickness_A": 21.2, "surface_cell": {"a": 7.3, "b": 7.3, "gamma": 90.0}}}, "values": {"surface_energy_J_per_m2": 0.54, "ionisation_energy_eV": 6.13, "electron_affinity_eV": 4.81, "ionisation_energy_hse06_eV": 6.46, "electron_affinity_hse06_eV": 4.55, "gap_at_face_eV": 0.91, "filled_surface_states_above_valence_top_eV": 0.42, "tensile_surface_stress_averaged_over_directions_N_per_m": 0.5, "outer_atoms_move_out_from_slab_middle_A": {"Se": -0.09}}, "ground_state": {"method": "r²SCAN+rVV10", "program": "dft", "energy_above_hull_meV_per_atom": 0, "magnetic_order": "none"}, "notes_on_the_results": {"notes": ["Another cut of this face gives 0.6 J/m².", "The remaining notes are on the crystal's structure and ground state.", "Learned potentials relaxed some other structures of this formula and put them higher, and DFT didn't calculate them, so one may still be lower."]}, "run_times": {"this_property": ["The learned potential PET-OMat, first guess at the structure, which DFT may not use (8 atoms): 10 s on 4 vCPUs (AMD EPYC).", "The learned potential PET-OMat, screening and relaxations of candidate slabs, 4 runs (at most 128 atoms): from 24 s (1 face) to 4.2 min (12 faces) on 16 vCPUs (AMD EPYC), summing to 6.2 min.", "r²SCAN+rVV10 relaxation in a fixed cell, 8 runs (cell with vacuum): from 18 s (16 atoms, 12 k-points, 5 steps) to 41 s (40 atoms, 6 k-points, 6 steps) on 16 vCPUs (AMD EPYC), summing to 4.0 min.", "r²SCAN+rVV10 single point, 10 runs: from 13 s (8 atoms, 60 k-points) to 47 s (24 atoms, 16 k-points, cell with vacuum) on 4 vCPUs (AMD EPYC), summing to 5.0 min.", "r²SCAN+rVV10 single point, 5 runs (cell with vacuum): from 15 s (24 atoms, 15 k-points) to 34 s (40 atoms, 16 k-points) on 16 vCPUs (AMD EPYC), summing to 2.0 min.", "r²SCAN+rVV10 single point with band energies, 4 runs (cell with vacuum): from 31 s (40 atoms, 16 k-points, bands at 10 k-points) to 1.7 min (40 atoms, 9 k-points, bands at 16 k-points) on 16 vCPUs (AMD EPYC), summing to 4.1 min.", "r²SCAN+rVV10 single point with band energies, 2 runs (8 atoms, bands at 1 k-point): 10 s (45 k-points) and 12 s (64 k-points) on 4 vCPUs (AMD EPYC).", "HSE06 single point with band energies (8 atoms, 64 k-points, bands at 1 k-point): 35 s on 16 vCPUs (AMD EPYC).", "HSE06 single point, 4 runs (cell with vacuum): from 3.3 min (16 atoms, 6 k-points) to 15 min (24 atoms, 4 k-points) on 16 vCPUs (AMD EPYC), summing to 29 min.", "Together these used 13 vCPU-hours.", "These runs were for 4 cuts of its faces together."]}}